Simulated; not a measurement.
{"formula": "Y2IrCu", "space_group": "P4/mmm", "property": "relaxed structure and formation energy", "method": {"name": "r²SCAN", "program": "our DFT code", "known_error": "On alloys and other crystals with few anions or none in our tests, it missed measured formation enthalpies by 0.05 eV per atom and volumes by 1.5% on average. Its competing phases and elements may have used any of our builds. Put on one zero, their energies agreed within 0.13 meV per atom in nine of ten, but about one magnetic run in fifty ended in another state."}, "notes": ["A learned potential took the relaxation's first steps, and DFT finished it. No distortion of lower symmetry was looked for, except any that an order of spins or orbitals brings, so the crystal may be unstable against one.", "The values with spin–orbit coupling rest on a further run, with no atom moved. All the others leave it out. In our tests on six compounds, our DFT code and VASP differed by 0.01 eV per atom on average in the coupling's effect on the formation energy.", "The hull is built from a list of measured and predicted phases of these elements, in the same method. Most of those were relaxed by a learned potential and then loosely by DFT, which in a few left the potential's cell as it was.", "In our tests the cohesive energies of 22 transition metals missed by 0.4 eV per atom on average, and a compound carries its elements' errors in proportion.", "The states at the Fermi level are averaged over about 0.1 eV.", "The formation energy is relative to hcp Y (ferromagnetic in r²SCAN, unlike the real metal; the moments lower that metal by about 40 meV per Y atom), fcc Ir and fcc Cu."], "values": {"formation_energy_eV_per_atom": -0.577, "energy_above_hull_meV_per_atom": 60, "cohesive_energy_eV_per_atom": 5.39, "band_gap_eV": 0.0, "states_at_fermi_level_per_eV_per_atom": 0.58, "unenhanced_sommerfeld_coefficient_mJ_per_K2_per_mol_of_atoms": 1.37, "density_g_per_cm3": 8.89, "volume_Å3_per_atom": 20.24, "magnetic_order": "none", "formation_energy_with_spin_orbit_eV_per_atom": -0.565, "band_gap_with_spin_orbit_eV": 0.0, "states_at_fermi_level_with_spin_orbit_per_eV_per_atom": 0.58, "dimensions_of_bonding": 3, "is_polar": false, "nearest_neighbours_Å": {"Y–Cu": 2.97, "Y–Ir": 2.97}, "neighbours": {"Y": "4 Ir at 2.97 Å, 4 Cu at 2.97 Å and 6 Y at 3.43 Å", "Ir": "8 Y at 2.97 Å, 2 Ir at 3.43 Å and 4 Cu at 3.43 Å", "Cu": "8 Y at 2.97 Å, 2 Cu at 3.43 Å and 4 Ir at 3.43 Å"}, "lowest_mixture_of_other_formulas": [{"formula": "Y5Ir3", "space_group": "P4/ncc", "share_of_atoms": 0.667, "formation_energy_eV_per_atom": -0.832, "structure_is_from": "the Materials Project"}, {"formula": "YCu2", "space_group": "Imma", "share_of_atoms": 0.167, "formation_energy_eV_per_atom": -0.244, "structure_is_from": "the Materials Project"}, {"formula": "YCu5", "space_group": "P6/mmm", "share_of_atoms": 0.167, "formation_energy_eV_per_atom": -0.194, "structure_is_from": "the Materials Project"}], "energy_above_that_mixture_meV_per_atom": 51}, "structure": {"cell": {"a": 4.857, "c": 3.431}, "sites": [["Y", "2e", 0, 0.5, 0.5], ["Ir", "1a", 0, 0, 0], ["Cu", "1c", 0.5, 0.5, 0]], "relaxed_in": "r²SCAN", "before_relaxation": {"source": "a calculated one from the Open Quantum Materials Database", "space_group": "P4/mmm", "cell": {"a": 4.863, "c": 3.477}, "sites": [["Y", "2e", 0, 0.5, 0.5], ["Ir", "1a", 0, 0, 0], ["Cu", "1c", 0.5, 0.5, 0]]}}, "notes_on_the_results": {"notes": ["The crystal lies 60 meV per atom above another structure of this formula, one from Alexandria in space group P2_1/m. That structure has a formation energy of −0.636 eV per atom and 21.4 Å³ per atom, and is listed with 8 atoms in its primitive cell. On its own mesh of k-points, that structure's gap is zero in r²SCAN.", "No lower state came from starting with parallel or opposed spins."]}, "run_times": {"relaxation_and_ground_state": ["The learned potential PET-MAD, first guess at the structure, which DFT may not use (4 atoms): 13 s on 4 vCPUs (AMD EPYC).", "Our DFT code, r²SCAN single point, 10 runs: from 5 s (4 atoms, 384 k-points, light settings) to 29 s (8 atoms, 192 k-points, spin-polarised, light settings) on 4 vCPUs (Intel Xeon), summing to 2.5 min.", "Our DFT code, r²SCAN relaxation (4 atoms, 448 k-points, 4 steps): 14 s on 4 vCPUs (Intel Xeon).", "Our DFT code, r²SCAN relaxation (4 atoms, 2,560 k-points, 5 steps): 14 s on 16 vCPUs (Intel Xeon).", "Our DFT code, r²SCAN single point with band energies (4 atoms, 512 k-points, bands at 250 k-points): 19 s on 4 vCPUs (Intel Xeon).", "Our DFT code, r²SCAN single point with density of states (4 atoms, 1,728 k-points): 22 s on 4 vCPUs (Intel Xeon).", "Our DFT code, r²SCAN+SOC single point with density of states (4 atoms, 1,728 k-points): 13 s on 16 vCPUs (Intel Xeon).", "Together these used 22 vCPU-minutes."]}}